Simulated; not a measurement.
{"formula": "Au2GeBi", "space_group": "R3m", "property": "orbital make-up of the electronic states", "method": {"name": "r²SCAN, with Löwdin's projections of the states", "program": "our DFT code", "known_error": "In our tests on 61 crystals, our DFT code and VASP agreed within 0.05 eV on a centre and 1 point on a share nine times in ten, but another choice of orbitals often changes a share by 10 to 60% of itself, and typically moves a centre by 0.1 eV, or by 0.3 for an early metal's d and 0.7 for a metal's p."}, "notes": ["Our DFT code projects the states on free atoms' orbitals, made orthogonal by Löwdin's method, and our own script averages over energy, so counts and shares are approximate.", "A shell's centre is the mean energy of the middle 80% of its filled states, over all its element's atoms, and its marks are the means around their 10% and 90% points. Its count includes its share of the bonds, so a formally empty shell has one too.", "Energies are from the Fermi level, and states are counted down to −12 eV, or −17 for Ge 4s, Ge 4p, Bi 6s and Bi 6p. A shell may have gaps between its marks, so its centre is a mean and needn't be a level. Weight in a distant band can pull a mark far out, and the centre too.", "Densities of states are of both spins, and are converged to about 5%, except beside narrow peaks and in dips. Those at the Fermi level are averaged over about 0.1 eV, so beside a steep edge they take in its tail.", "The rest of the states lies in shells that aren't named, such as most elements' outer s, or in no orbital, as between the atoms. Most metals' empty p shells aren't projected on, so their neighbours' counts and shares take in part of that weight.", "These states are calculated without spin–orbit coupling, which would split Au 5d and Bi 6p."], "values": {"filled_shells": {"Au 5d": {"electrons_per_atom": 9.6, "centre_eV": -4.72, "lower_mark_eV": -5.8, "upper_mark_eV": -3.3}, "Ge 4s": {"electrons_per_atom": 1.7, "centre_eV": -8.26, "lower_mark_eV": -10.6, "upper_mark_eV": -1.7}, "Ge 4p": {"electrons_per_atom": 2.8, "centre_eV": -3.8, "lower_mark_eV": -6.7, "upper_mark_eV": -0.5}, "Bi 6s": {"electrons_per_atom": 1.9, "centre_eV": -11.0, "lower_mark_eV": -12.3, "upper_mark_eV": -4.4}, "Bi 6p": {"electrons_per_atom": 3.1, "centre_eV": -3.26, "lower_mark_eV": -6.4, "upper_mark_eV": -0.5}}, "states_at_the_fermi_level_per_eV_per_atom": 0.46, "mean_states_per_eV_per_atom_in_ranges_from_the_fermi_level": {"−1.5 to 0 eV": 0.45, "−0.3 to 0 eV": 0.45, "0 to 0.3 eV": 0.42, "0 to 1.5 eV": 0.42}, "shares_at_the_fermi_level_percent": {"Bi 6p": 37, "Ge 4p": 29, "Au 5d": 15, "Ge 4s": 4, "Bi 6s": 2, "the rest": 13}, "states_at_the_fermi_level_per_eV_per_atom_of_its_element": {"Au 5d": 0.13, "Ge 4s": 0.075, "Ge 4p": 0.54, "Bi 6s": 0.029, "Bi 6p": 0.67}}, "structure": {"cell": {"a": 4.078, "c": 18.869}, "sites": [["Au", "3a", 0, 0, 0], ["Au", "3a", 0, 0, 0.1989], ["Ge", "3a", 0, 0, 0.5982], ["Bi", "3a", 0, 0, 0.7679]], "relaxed_in": "r²SCAN", "starting_structure": "a calculated one from the Alexandria database"}, "ground_state": {"method": "r²SCAN", "program": "our DFT code", "energy_above_hull_meV_per_atom": 140, "magnetic_order": "none"}, "notes_on_the_results": {"notes": ["Within 1.5 eV of the Fermi level the density of states, per eV and atom and averaged over about 0.1 eV, is highest (0.51) at +1.10 eV. Within 1.5 eV of the Fermi level it is lowest (0.32) at +0.50 eV."]}, "run_times": {"this_property": ["Our DFT code, r²SCAN single point with density of states (4 atoms, 10×10×10 k-mesh, 19×19×19 k-mesh for the density of states): 29 s on 16 vCPUs (Intel Xeon)."]}}